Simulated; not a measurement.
{"material": "amorphous In₃₇Sn₃₆Zn₂₇ oxide", "nominal_atomic_percent": {"In": 14.54, "O": 60.71, "Sn": 14.15, "Zn": 10.61}, "how_its_cells_were_made": "The learned potential PET-MAD-S 1.6 cooled 6 melts of about 99 atoms (starting temperature 3400 to 4000 K) at 75 to 87 K/ps, with its pressure corrected to DFT's, to 45% of their starting temperature, and then to 300 K in a few ps. VASP, in r²SCAN+rVV10 without spin, then relaxed each glass's atoms and volume at 0 K. Springs kept the hot anions from pairing. So fast a quench leaves more disorder than a real glass has, and the composition may really crystallise or unmix.", "cell": "Number 5 of 6. One cell's values scatter about the glass's.", "atoms_in_the_cell": {"In": 14, "O": 60, "Sn": 14, "Zn": 11}, "structure": {"method": "A learned potential's quench, last relaxed in r²SCAN+rVV10 by our DFT code.", "cubic_cell_side_angstrom": 10.803, "positions_angstrom": {"In": [[3.03, 1.77, 3.86], [0.18, 2.83, 2.02], [8.37, 4.92, 1.76], [6.68, 7.44, 4.48], [0.41, 7.06, 7.74], [1.14, 10.1, 2.72], [7.59, 7.76, 7.34], [8.94, 9.43, 3.06], [9.23, 10.16, 6.18], [4.7, 0.96, 7.2], [3.27, 5.86, 5.17], [10.25, 1.72, 8.66], [5.87, 4.4, 3.57], [4.49, 8.06, 8.14]], "O": [[3.83, 9.75, 6.87], [0.32, 8.92, 6.64], [2.43, 5.74, 3.26], [7.73, 0.32, 2.78], [4.91, 0.85, 2.46], [3.54, 9.19, 2.6], [8.42, 2.55, 8.08], [5.76, 7.19, 6.47], [1.47, 6.03, 9.26], [2.15, 6.97, 1.12], [5.74, 9.41, 4.39], [9.41, 2.92, 5.2], [6.58, 1.86, 0.17], [3.76, 1.08, 0.14], [6.29, 9.82, 0.58], [5.05, 6.86, 1.09], [7.44, 6.24, 0.19], [6.51, 4.38, 9.15], [1.52, 9.76, 0.6], [2.23, 8.36, 8.27], [9.12, 6.65, 8.25], [0.06, 8.08, 9.86], [4.05, 3.34, 2.83], [3.87, 8.94, 10.24], [0.49, 2.35, 10.56], [1.55, 2.71, 4.92], [9.61, 4.8, 10.02], [3.46, 4.42, 6.54], [4.47, 6.12, 8.95], [8.56, 9.58, 8.04], [2.67, 1.28, 7.55], [10.49, 4.77, 3.3], [5.78, 2.79, 7.15], [9.79, 6.48, 1.34], [6.57, 2.68, 4.38], [6.39, 8.3, 8.98], [8.57, 8.75, 10.72], [2.14, 10.57, 4.55], [0.29, 8.11, 3.18], [4.05, 4.03, 0.13], [6.03, 0.5, 8.68], [9.02, 2.95, 1.73], [10.09, 10.51, 1.66], [7.63, 7.94, 2.72], [8.42, 8.27, 5.44], [0.6, 3.46, 8.08], [6.31, 4.22, 1.53], [1.65, 1.4, 2.25], [0.74, 0.01, 9.2], [4.53, 0.85, 5.08], [2.73, 7.83, 5.17], [8.88, 0.55, 10.13], [4.98, 6.22, 3.94], [1.17, 4.5, 1.11], [7.83, 5.4, 3.82], [7.49, 0.65, 5.8], [10.78, 0.75, 6.83], [0.13, 6.14, 5.82], [10.2, 10.57, 4.32], [8.01, 4.75, 6.47]], "Sn": [[7.26, 10.03, 9.56], [1.66, 10.31, 7.39], [9.47, 4.93, 5.04], [3.81, 9.51, 4.79], [0.76, 4.29, 9.89], [10.29, 9.91, 10.59], [9.21, 6.86, 10.27], [7.61, 2.67, 6.18], [2.1, 8.01, 10.28], [5.54, 5.46, 10.57], [4.99, 2.49, 1.11], [0.68, 6.27, 2.34], [6.31, 0.63, 4.07], [4.4, 10.15, 0.98]], "Zn": [[3.73, 7.21, 2.41], [2.01, 3.07, 6.79], [8.4, 4.59, 8.44], [0.73, 7.96, 5.02], [6.7, 7.96, 1.07], [1.88, 0.96, 10.74], [6.69, 2.36, 9.12], [3.04, 4.64, 1.7], [5.03, 4.64, 7.71], [8.16, 1.31, 1.17], [0.01, 1.56, 5.01]]}}, "density": {"method": "The volume that VASP's r²SCAN+rVV10 gave after the learned potential's quench.", "known_error": "It was 4% from the measured density (root mean square) in 45 oxide glasses and dense films.", "g_per_cm3": 6.52}, "thermal_conductivity": {"method": "Calculated by the harmonic theory of Allen and Feldman, in r²SCAN+rVV10 without spin, by our plane-wave PAW DFT code. That relaxed the cell's atoms again at its volume, to 0.003 eV/Å, and found its force constants by perturbation theory, at 500 eV and Γ. They were interpolated to 4×4×4 wavevectors, with the long-ranged forces of the Born charges. A mode's diffusivity sums its couplings to the others by the heat flux, and we gave that sum's delta function a Gaussian's standard deviation of 1 meV, which is four spacings of the lower half of the modes. The modes have Bose–Einstein statistics, and the structure is frozen at every temperature. Anharmonicity, the long free paths of sound waves, any electrons' heat and a film's interfaces are left out.", "known_error": "It usually reads low, and it failed its check on films. For about 55 bulk oxide glasses at room temperature, it gave a median 0.8 of the measured value, and 0.65 to 1.1 for eight in ten. About a quarter of those were measured as diffusivities, which we multiplied by our own heat capacities. For 19 oxide and nitride films the median was 0.8 too, but that range was 0.5 to 1.6, and it predicted the changes between one laboratory's films no better than assuming none. In–Zn and In–Ga–Zn oxides read 0.45 to 0.75, and no oxide of Hf or Zr could be checked. Other temperatures are nearly unchecked, and the cold values can be much lower still, as Si₃N₄'s was at 100 K.", "at_300_k_w_per_m_k": 0.802, "along_x_y_and_z_at_300_k_w_per_m_k": [0.791, 0.813, 0.802], "by_temperature_w_per_m_k": {"100 K": 0.442, "150 K": 0.587, "200 K": 0.687, "250 K": 0.755, "300 K": 0.802, "400 K": 0.859, "500 K": 0.889, "600 K": 0.907}}, "dielectric_response": {"method": "Perturbation theory in r²SCAN+rVV10 by our DFT code, on a shifted 2×2×2 mesh, with the ions' part from the harmonic modes at Γ. One soft mode can dominate that part in a cell.", "known_error": "These weren't themselves checked against measurements. In 356 oxide cells both constants were a median 2% above those of a method in VASP, whose static constant erred by about 25% against measured oxides. That one was 1.6 to 1.8 times too high for five of nine films with much La or Zr, and only 0.4 to 0.6 of the four highest measured constants, those of Nb₂O₅, SrTa₂O₆, LaLuO₃ and a bismuth borate.", "electronic_dielectric_constant": 4.43, "static_dielectric_constant": 14.6, "mean_born_charges_e": {"In": 3.26, "O": -2.1, "Sn": 4.01, "Zn": 2.21}}, "run_times": ["r²SCAN+rVV10 relaxation, perturbation theory with a field and Allen–Feldman sums in our DFT code (99 atoms): 812 s on 16 vCPUs (AMD EPYC)."]}